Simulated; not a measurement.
{"formula": "ZrTiO4", "space_group": "P2/c", "property": "point defect", "of": {"defect": "interstitial O"}, "method": {"name": "r²SCAN supercell at one k-point, searched from several starting structures in PBEsol, relaxed in VASP, given its energies by single points in our DFT code, corrected for its size, and set against HSE06's band edges", "program": "VASP 6.6.1 for the supercells' structures, with our DFT code for their energies, our DFT code for the band edges and the permittivity, and pydefect 0.10.1 for the correction", "known_error": "This sort of defect wasn't checked systematically, but donors' levels deeper than 0.1 eV were 0.4 eV from measured ones on average, and anion vacancies' 0.6 eV; formation energies were 0.5 eV off for Schottky and Frenkel pairs, nearly all in halides, and a like calculation of neutral oxygen vacancies was 0.8 eV off. All those tests but the oxygen vacancies' had VASP's energies for the supercells, and not our DFT code's. The cells weren't relaxed again in our DFT code, which would usually change the energies only slightly. A capture's relaxation and emission peak are more sensitive to that."}, "notes": ["Charges from +2 to −2 were calculated, in a supercell of 96 atoms whose images lie 10.4 Å apart. There, at one mean-value k-point, away from Γ, VASP relaxed 16 defect structures with PBEsol, and then, with r²SCAN, the best at each charge that the defect held. A relaxation stops, often at its first step in the second functional, once it is predicted to gain under 4 meV more in the first or 8 meV in the second, and that gain is counted. One that runs out of steps may have up to 50 meV left. The size correction (after Kumagai and Oba) uses a static permittivity of 20 to 43 by axis.", "Each charge's spin was chosen at a k-point that splits degenerate levels, and in PBEsol unless another came close there, so a higher one may be the true one. Only its likeliest places were calculated, so a lower one may have been missed. Only the nearest neighbours are listed, so longer bonds may be left out. In such a compound of Ti, HSE06's gap may be too wide as well as too narrow, and the levels' depths err with it. The edges' error also passes into the formation energies of charged states, and of those with a shallow or localised carrier.", "The remaining notes are on the crystal's structure and ground state.", "In a wide-gap oxide of Ti, V, Nb, Ta, Mo or W, the gap in r²SCAN is typically 0 to 15% below the measured edge of absorption, by our tests."], "structure": {"cell": {"a": 4.901, "b": 5.186, "c": 5.047, "beta": 97.34}, "sites": [["Zr", "2e", 0, 0.237, 0.25], ["Ti", "2f", 0.5, 0.6948, 0.25], ["O", "4g", 0.239, 0.0776, 0.5915], ["O", "4g", 0.2558, 0.4355, 0.9941]], "relaxed_in": "r²SCAN", "starting_structure": "a calculated one from the Alexandria database"}, "values": {"host_band_gap_eV": 4.74, "stable_charges": [2, 0, -2], "further_charges_may_be_stable": true, "transition_levels": [{"charges": "+2/0", "above_valence_band_eV": 1.0, "below_conduction_band_eV": 3.74}, {"charges": "0/-2", "above_valence_band_eV": 2.35, "below_conduction_band_eV": 2.4}], "formation_energy_with_fermi_level_at_valence_band_top_eV": {"+2": 0.92, "+1": 2.0, "0": 2.93, "-1": 5.67, "-2": 7.62}, "formation_energy_with_fermi_level_in_mid_gap_eV": 2.87, "growth_for_these_energies": {"favours_the_defect": "most", "chemical_potentials_from_elements_at_0_K_eV": {"O": -1.1}, "in_equilibrium_with": ["O₂ gas at 1000 K and 1 bar"]}, "opposite_growth": {"chemical_potentials_from_elements_at_0_K_eV": {"O": -4.0}, "in_equilibrium_with": ["solid TiO₂ from the Materials Project", "solid Ti₅O₉"], "adds_to_formation_energy_eV": 2.9}, "capture_of_a_carrier": {"charge_before": -1, "captures": "hole", "zero_phonon_line_eV": 2.75, "relaxation_energy_eV": 2.13, "mean_phonon_energy_meV": null, "huang_rhys_factor": null, "classical_barrier_to_nonradiative_capture_eV": null, "emission_peak_if_radiative_eV": null, "emission_width_at_300_K_eV": null}}, "ground_state": {"method": "r²SCAN", "program": "our DFT code", "energy_above_hull_meV_per_atom": 5, "magnetic_order": "none"}, "notes_on_the_results": {"notes": ["Aligned by the mean electrostatic potential, HSE06's valence-band top lies 0.70 eV below r²SCAN's, and its conduction-band bottom 0.58 eV above r²SCAN's, whose gap is 3.46 eV with the supercell's settings. Unless it is said below, a deep level stays put while those edges move, so its depth changes by that edge's shift.", "The formation energies and levels are from single points in our DFT code with r²SCAN, at the same k-point, on the structures that VASP relaxed: the perfect cell's and the defect's at charges of +2, +1, 0, −1 and −2. The elements' energies are our DFT code's too, as the chemical potentials are. The structures, the spins, the orbitals that decide which states count and the relaxation that follows a capture are VASP's. So are r²SCAN's own gap and band edges above, and the energy by which the perfect crystal traps a carrier, which therefore compares only roughly with the energies here.", "The level (+2/0) takes more than one electron at once, but there the charge +1 lies 0.07 eV higher, so near that a negative U isn't shown. The level (0/−2) takes more than one electron at once (negative U), and there the charge −1 lies 0.40 eV higher.", "At a charge of −2, it has 2 Ti at 2.06 Å, 2 Zr at 2.18 to 2.34 Å and 5 O at 2.18 to 2.45 Å. At a charge of 0, it has 1 O at 1.46 Å. At a charge of +2, it has 2 O at 1.47 Å.", "These energies put the crystal 5 meV per atom above its competing phases of other formulas, which is within the functional's error, so it is taken as level with them, which narrows the chemical potentials' range or fixes them. From its element at 0 K, whatever else that would form, it costs 1.10 eV less.", "At a charge of −1 the defect can capture a hole from the valence-band top, which frees 2.75 eV. The atoms then rearrange, by 25.7 amu^½ Å in mass-weighted distance, and give 2.13 eV to phonons, so the emission peaks at 0.62 eV. Of that relaxation, 0.23 eV is the correction for the cell's size, mostly for the ions' polarisation beyond it. The motion and its forces are only those within the cell. An atom moves by 1.5 Å or more, so that distance is too long if a like site lies nearer. By the forces that set off that motion, the phonons' mean energy is 26 meV, and so the Huang–Rhys factor is 81. That makes the band 0.56 eV wide at half its height in the cold, and 0.81 eV at 300 K. The two states' parabolas cross 0.05 eV up, which is the classical barrier to capture without light. Any error in HSE06's gap passes into these energies. This capture is at the level (0/−1), 2.75 eV above the valence-band top and 2.00 eV below the conduction-band bottom. That isn't among the levels above, since the state at a charge of −1 misses being stable by 0.40 eV where it comes nearest. In that state, with one unpaired electron and 77% of the atoms' spin on two O, it has 4 O at 1.98 to 2.41 Å, 2 Ti at 2.04 to 2.35 Å and 1 Zr at 2.27 Å. One pair of parabolas doesn't describe so long a move, so the phonons' energy, the Huang–Rhys factor and the barrier can't be trusted. By these energies so much of what the capture frees goes to phonons that it would hardly give light, so its peak and width are only for information. The hole is taken from its band's edge, though by this method it first traps itself in this crystal, by 0.42 eV, which would lower the zero-phonon line by as much. In our tests in GaN, this method's emission peaks were 0.15 to 0.9 eV too low.", "O₂ is taken as no richer than at 1000 K and 1 bar, and all else is at 0 K. With the Fermi level less than 0.94 eV below the conduction-band bottom its energy is below zero, so it would form until it had pushed the Fermi level back."]}, "run_times": {"this_property": ["Our DFT code, r²SCAN single point (12 atoms, 90 k-points): 8 s on 4 vCPUs (AMD EPYC).", "Our DFT code, HSE06 single point with band energies (12 atoms, 40 k-points, bands at 6 k-points): 50 s on 16 vCPUs (AMD EPYC).", "Our DFT code, r²SCAN single point with band energies (12 atoms, 160 k-points, bands at 4 k-points): 12 s on 4 vCPUs (AMD EPYC).", "Our DFT code, r²SCAN DFPT Γ-point phonons, permittivity and Born charges with their ground state (12 atoms, 90 k-points, further k-points of its own for the field's response): 20 s on 16 vCPUs (AMD EPYC).", "pydefect, finite-size charge corrections, 16 runs: 3 to 5 s each on 4 vCPUs (AMD EPYC), summing to 54 s.", "Our DFT code, r²SCAN single point, 6 runs (1 k-point): from 39 s (96 atoms) to 2.0 min (97 atoms, spin-polarised, charged cell) on 4 vCPUs (Intel Xeon), summing to 7.4 min.", "Its runs, timed or not, include those on the perfect crystal, and any on an element, but not those behind its hull of competing phases."]}}